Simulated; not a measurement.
{"property": "binding of a point defect to a dislocation", "host": "AlAs", "host_structure": "zinc-blende", "dislocation": "90° Shockley partial", "burgers_vector": "1/6⟨112⟩, 2.32 Å long", "line": "⟨110⟩", "glide_plane": "{111}", "core": "Al core", "form": "glide set, with the double-period reconstruction", "defect": "Ge in place of As", "series": ["Substitutes for As, and its vacancy, at the 90° Shockley partial (Al core; double period) in AlAs, by defect", "Ge in place of As at the dislocations of AlAs, by dislocation"], "definition": "The defect's energy in the perfect crystal less that at its best place found at the core, each over the same cell without it, so that a positive value means attraction. The defect is defined by the atoms added and removed, and may take any shape. The main value has the Fermi level at the middle of each method's own gap, and on each side the charge that HSE06 makes stable there, among those found. The cores' own bands keep their filling.", "cell": "A periodic cell of 576 atoms, 16.1 Å long along the line, has two straight dislocations of opposite sign, joined by a ribbon of intrinsic stacking fault. Each lies 20 Å from the nearest other, and the cell was strained to cancel its mean stress, except along the line. The two cores are chemically unlike, and can carry opposite charges, which shifts each one's electrostatic potential. One dislocation takes the defect.", "method": "Plane-wave PAW DFT in our DFT code, at 0 K, with no vibrations or spin–orbit coupling. Every run has a cutoff of 330 eV (the middle of its fade, and below the program's default for many elements), with our DFT code's larger frozen core for As, and Gaussian smearing of 0.01 eV. r²SCAN relaxed the structures, at its own lattice. The values in HSE06 and a dielectric-dependent r²SCAN hybrid (12.1% exact exchange, which is 1/ε∞ in r²SCAN) are single points on those. Each supercell's energy follows our DFT code's search for lower electronic states, magnetic ones included. The reference is a perfect supercell of 576 atoms with the same length along the line. Forces are under 0.02 eV/Å, at the k-point (¼, ¼, ¼). Charged cells have Kumagai and Oba's correction, with r²SCAN's static permittivity (a mean of 10.3), and the two cells are aligned by the potential at the atoms farthest from the cores. A charge counts only where our own test finds its carriers bound to the defect, and not spread through the cell or along a core. A carrier that only a hybrid's own relaxation would trap is missed.", "search": "At the core the learned potential PET-MAD made 64 relaxations, from unlike sites and from random leaps. At each charge of the main search another learned potential relaxed 44 starts. DFT relaxed 34 structures: the lowest of those and some sites picked for their strain or bonding, and at other charges its own lowest and some with a bond opened. The perfect crystal was searched likewise, with 4 in DFT.", "known_errors": "This kind of calculation missed its small check against measurements. In Si, r²SCAN binds neutral O 44% and neutral B 90% more strongly than measured, and neutral Au 53% more weakly, though measurements average over sites. A weaker check of sites, mostly against images of nitride alloys, passed with 9 of 10: in eight cases in GaN, AlN and diamond (four from one experiment) r²SCAN puts the solute on the observed side of the core, as its size alone would, and in GaN it picks the dislocation that gathers more Al, but not the one that gathers more Mg. Binding energies in other hosts, and the charge levels, are unchecked. In 15 repeats, a cell with 1.8 times the atoms changed r²SCAN's binding by 0.025 eV (3%) on average, and by up to 0.08 eV (20%) for a charged dopant in GaAs. In 5, a longer line changed it by 0.016 eV (1%) on average. In 29 random cases, two searches from different seeds, one twice as wide and neither with exchanges of atoms, gave main values within 0.05 eV in 25. For a vacancy and an interstitial in SiC they differed by 0.6 and 0.7 eV (19 and 66%). In 6 cases the energy at some charge differed by over 0.1 eV, so the other charges and the levels are less sure. On 67 bindings in 14 semiconductors, r²SCAN in VASP differed by 0.024 eV (2%) on average, and at most by 0.18 eV (43%), for Cu in InP. That leaves out five in which VASP ended in another spin state, and those in which it gave no value. In 58 tests of r²SCAN, PBEsol and RPBE on small cells, these settings gave forces within 0.5% of those at 600 eV with the default cores.", "doubts": ["A charged defect's binding here includes the electrostatic potential of a charged line, which depends on the distance to the other core, and in a real crystal on its screening."], "charge": {"at_the_core": 1, "in_the_perfect_crystal": -1}, "binding_energy_eV": {"r²SCAN": 0.75, "HSE06": 0.92, "dielectric-dependent r²SCAN hybrid": 0.83}, "agreement": "All find attraction. They span 0.17 eV, or 20% of their mean size.", "by_charge": {"+3": {"r²SCAN at the core": "5 Al at 2.41–2.93 Å, 0.0 μB, but not stable while the clean core is neutral, so the core itself may hold these carriers", "r²SCAN in the perfect crystal": "not calculated"}, "+2": {"r²SCAN at the core": "5 Al at 2.43–2.91 Å, 1.0 μB, but not stable while the clean core is neutral, so the core itself may hold these carriers", "r²SCAN in the perfect crystal": "not calculated"}, "+1": {"r²SCAN at the core": "5 Al at 2.42–2.92 Å, 0.0 μB", "r²SCAN in the perfect crystal": "leaves holes in a band"}, "0": {"r²SCAN at the core": "4 Al at 2.45–2.50 Å, 1.0 μB", "r²SCAN in the perfect crystal": "4 Al at 2.43–2.52 Å, 1.0 μB", "binding_eV": {"r²SCAN": 0.91}}, "−1": {"r²SCAN at the core": "4 Al at 2.46–2.51 Å, 0.0 μB", "r²SCAN in the perfect crystal": "4 Al at 2.41 Å, 0.0 μB", "binding_eV": {"r²SCAN": 0.11, "HSE06": 0.12}}}, "charge_levels": {"about": "Transitions between the charges that count, in eV above the perfect crystal's valence edge, so with no shallow, hydrogen-like ones. HSE06 has only the charges that r²SCAN makes stable, or nearly so, in or near its gap, at the core or in the crystal. The core's are given only within the window in which the clean core stays neutral, as judged by the clean array's bands and by opening a bond to trap two carriers. Here it's narrowed by a deeper trap, which separate runs found by relaxing a guest's charged form without the guest.", "r²SCAN": {"crystal's_gap": 1.81, "in_the_perfect_crystal": {"0/−1": 0.24}, "window": [0.81, 1.29], "at_the_core": {"+1/−1": 1.23}, "binding_eV_with_the_Fermi_level_at_the_window's_ends": [0.94, 0.11]}, "HSE06": {"crystal's_gap": 2.09, "in_the_perfect_crystal": {"0/−1": 0.37}, "window": [0.97, 1.68], "at_the_core": {"+1/−1": 1.44}, "binding_eV_with_the_Fermi_level_at_the_window's_ends": [1.06, 0.12]}}, "by_place": {"about": "r²SCAN's binding at each unlike place that it relaxed, with the charge −1 there and in the perfect crystal. It leaves out 6 where the defect didn't hold that charge or the other dislocation changed, which may be lower.", "columns": ["x from the core's middle (Å)", "y", "the clean site's volume (% over the crystal's)", "nearest atoms", "binding (eV)"], "rows": [[-2.4, -3.4, 8.1, "4 Al at 2.46–2.51 Å", 0.11], [-10.6, -10.2, 0.1, "4 Al at 2.41–2.42 Å", 0.03, "between the dislocations"], [1.1, -3.5, 4.6, "4 Al at 2.43–2.50 Å", 0.03], [3.3, 3.0, -3.3, "4 Al at 2.36–2.41 Å", -0.52]]}, "structures_in_r²SCAN": {"about": "Of the main states. Atoms are given in Å from the guest, with z along the line, and at the core y normal to {111}. The crystal's nearest neighbours are 2.46 Å apart. A Löwdin charge depends on its basis, and suits only a comparison of the two places.", "clean_core": {"period_ang": 8.03, "in_8.03_ang_of_line": {"rings_of_3_4_5_or_7_atoms": {"5": 4, "7": 8}, "atoms_without_their_four_usual_neighbours": {"Al bonded to 1 Al and 3 As": 4}}, "shortest_and_longest_bonds_ang": {"Al–As": [2.4, 2.6], "Al–Al": [2.57, 2.58]}, "least_and_greatest_bond_angle_deg": [92, 136]}, "at_the_core": {"ang_from_the_core's_middle": 0.3, "side": "level with its middle", "clean_site's_Voronoi_volume_percent_over_the_crystal's": 2.1, "clean_site's_neighbours": {"Al": 4}, "electron's_potential_energy_at_the_clean_site_over_the_far_atoms'_eV": 0.51, "nearest_atoms": "5 Al at 2.42–2.92 Å", "ang_off_its_site": 0.75, "host_atoms_that_moved_over_0.3_bonds": 1, "Lowdin_charge_e": -0.4, "moment_added_to_the_cell_muB": 0.0, "charge_correction_eV": 0.07, "atoms": ["Ge 0.00 0.00 0.00", "Al 0.02 0.98 2.22", "Al 0.05 -2.47 0.31", "Al -0.53 0.99 -2.31", "Al 2.73 0.83 0.32", "Al -2.76 0.85 0.45", "As -0.02 3.34 -1.75", "As 1.32 -3.31 -1.67", "As -2.34 -3.28 0.39", "As 0.83 -0.07 -4.02", "As -0.07 3.38 2.37", "As 1.31 -3.33 2.29", "As -4.04 -0.06 -1.45", "Al -1.09 4.16 0.28", "As 0.79 -0.12 4.24", "As 4.02 -0.08 -1.59"]}, "in_the_perfect_crystal": {"nearest_atoms": "4 Al at 2.41 Å", "ang_off_its_site": 0.0, "host_atoms_that_moved_over_0.3_bonds": 0, "Lowdin_charge_e": -0.53, "moment_added_to_the_cell_muB": 0.0, "charge_correction_eV": 0.07, "atoms": ["Ge 0.00 0.00 0.00", "Al -1.14 0.80 -1.97", "Al -1.14 0.80 1.97", "Al 2.28 0.80 0.00", "Al 0.00 -2.41 0.00", "As -0.01 0.00 -4.02", "As -0.01 0.01 4.02", "As 2.33 3.28 0.00", "As 3.49 0.01 -2.00", "As -2.32 -3.29 0.00", "As -1.17 3.28 -2.02", "As 1.16 -3.30 2.01", "As -3.48 0.01 2.02", "As 3.49 0.01 2.01", "As 1.16 -3.30 -2.00", "As -3.48 0.01 -2.02", "As -1.17 3.28 2.02"]}}, "run_times": ["r²SCAN relaxation of the host alone in the dipole's cell, with a search for lower electronic states, in our DFT code (576 atoms): 30 s on one H100.", "a search of a defect's sites and shapes, with the learned potential PET-MAD, 2 runs (576 atoms): 153 to 286 s each on 16 vCPUs (AMD EPYC 9755).", "r²SCAN relaxation of the defect in the dipole's cell, with a search for lower electronic states, in our DFT code, 34 runs (576 atoms): 30 to 84 s each on one H100.", "relaxations with a learned potential, and not DFT, 8 runs (576 atoms): 2 to 17 s each on one shared H100.", "r²SCAN relaxation of the host after the guest has left, in the dipole's cell, with a search for lower electronic states, in our DFT code, 3 runs (576 atoms): 46 to 52 s each on one H100.", "HSE06 single point of the defect in the dipole's cell, with a search for lower electronic states, in our DFT code, 4 runs (576 atoms): 54 to 64 s each on one H100.", "HSE06 single point of the host alone in the dipole's cell, with a search for lower electronic states, in our DFT code (576 atoms): 49 s on one H100.", "r²SCAN relaxation of carriers that the clean core traps, in the dipole's cell, with a search for lower electronic states, in our DFT code, 2 runs (576 atoms): 29 to 52 s each on one H100.", "HSE06 single point of carriers that the clean core traps, in the dipole's cell, with a search for lower electronic states, in our DFT code (576 atoms): 49 s on one H100.", "dielectric-dependent r²SCAN hybrid single point of the defect in the dipole's cell, with a search for lower electronic states, in our DFT code (576 atoms): 70 s on one H100.", "dielectric-dependent r²SCAN hybrid single point of the host alone in the dipole's cell, with a search for lower electronic states, in our DFT code (576 atoms): 77 s on one H100.", "r²SCAN relaxation of the host alone in the perfect supercell, with a search for lower electronic states, in our DFT code (576 atoms): 24 s on one H100.", "r²SCAN relaxation of the defect in the perfect supercell, with a search for lower electronic states, in our DFT code, 4 runs (576 atoms): 29 to 121 s each on one H100.", "HSE06 single point of the defect in the perfect supercell, with a search for lower electronic states, in our DFT code, 2 runs (576 atoms): 50 to 62 s each on one H100.", "HSE06 single point of the host alone in the perfect supercell, with a search for lower electronic states, in our DFT code (576 atoms): 50 s on one H100.", "dielectric-dependent r²SCAN hybrid single point of the defect in the perfect supercell, with a search for lower electronic states, in our DFT code (576 atoms): 80 s on one H100.", "dielectric-dependent r²SCAN hybrid single point of the host alone in the perfect supercell, with a search for lower electronic states, in our DFT code (576 atoms): 72 s on one H100."]}